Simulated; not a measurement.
{"material": "Ruddlesden–Popper Sr₂HfO₄, as a (001) film at 0% biaxial strain", "wanted": "its permittivity, soft modes and gap, as a capacitor's dielectric", "series": ["Ruddlesden–Popper Sr₂MO₄, as a (001) film at 0% biaxial strain: M changes", "Ruddlesden–Popper Sr₂HfO₄, as a (001) film under biaxial strain: the strain changes", "Ruddlesden–Popper A₂HfO₄, as a (001) film at 0% biaxial strain: A changes", "Ruddlesden–Popper Srₙ₊₁HfₙO₃ₙ₊₁, as a (001) film at 0% biaxial strain: n changes"], "method": "Plane-wave PAW DFT in VASP 6.6.1 (a patched build, r10), at 0 K and without spin, in a neutral periodic cell, Sr₈Hf₄O₁₆. It has a cutoff of 600 eV, mostly the GW potentials, a correction for Pulay stress, and 8 k-points, moved a quarter of a step off Γ. The learned potential PET-MAD searched for distortions from 33 shaken starts, and PBEsol relaxed its lowest minimum. Each functional relaxed the atoms and the lattice itself, and went on downhill wherever a vibration at Γ was unstable, alone or with a strain, whose stiffness was taken from the learned potential. So only distortions with this cell's period were tried. The film is a bulk cell with no surfaces, which can stretch and shear out of its plane. Its strain is counted from the stress-free cell's lattice in the same functional, made tetragonal at its own volume, and is positive in tension. Force constants are by central differences: along all 81 directions in PBEsol, and along the soft and polar ones (13 in r²SCAN+rVV10 and 13 in the LDA) in the others, with PBEsol's between the rest. Optical permittivities and Born charges are by perturbation theory, which VASP doesn't have for meta-GGAs. So each permittivity that is labelled r²SCAN+rVV10 has that functional's structure and forces, but PBEsol's optical part and Born charges on that structure. For fields of 1 MV/cm, the atoms are relaxed at fixed strain under the field's forces on their zero-field Born charges, with the symmetry that the field leaves. Gaps are on a finer mesh through Γ. A hybrid's is for the r²SCAN+rVV10 structure, as PBEsol's gap there plus the hybrid's change from it on a coarse mesh. The dielectric-dependent hybrid is PBE0 with its share of exact exchange set to 1 over PBEsol's mean optical permittivity there.", "definitions": "Permittivities are relative and at fixed strain, for one domain with classical ions at 0 K, and have no part from moving walls, hopping defects or carriers. a, b and c are the conventional axes of the ideal Ruddlesden–Popper structure, as this cell deforms them. Where it shears them, values along a, b and c are along the three perpendicular directions that lie nearest to them. A mean is a third of the trace. A numerical range is for every force constant being 0.1 eV/Å² stiffer or softer, and a permittivity is given as over a value where a direction that carries a dipole is too flat to resolve. The permittivity between two fields is the change in electric displacement over the change in field, each applied to the relaxed cell. An axis's soft mode is the lowest transverse vibration that gives at least a tenth of the ions' permittivity along it, or else the one that gives most. Where several give about a tenth, a slight change in the forces can change which that is. Even with no strain, a film's plane can split equal vibrations, and so their share. Vibrations within 5 per cm of each other count as one. A negative frequency is an imaginary one. A polar distortion is one that allows a polarisation which the ions on their ideal sites wouldn't, and may be only a dopant's off-centring. Shifts are from the nearest ideal sites, less the anions' mean shift. Their polarisation has no part from the electrons, and includes that of the atoms that move around a dopant or vacancy, which isn't ferroelectricity. Space groups hold within 0.012 Å, and coordinations are Hoppe's effective ones. A cell's framework is the bonds of the cations on Hf's sites, up to 1.3 times each one's mean length. The cell counts as its phase while it keeps most of the ideal framework's bonds, gains few others, and keeps roughly its shape, so it may be tilted, distorted, or rebuilt around a dopant.", "known_errors": ["Against measurements, where the first method is judged by marks that were set beforehand. In these checks alone, a cell with any polar distortion counts as having a 1/ε of 0, since none of the measured crystals is ferroelectric.", "1/ε of zirconates, hafnates, scandates and like perovskites at room temperature, in r²SCAN+rVV10, PBEsol and the LDA: 22 values are off by a mean 10%, 13% and 11%, or with signs −2.5%, −8% and −2.3% (mark 20%). That passes.", "1/ε between undoped oxides or their axes, in r²SCAN+rVV10, PBEsol and the LDA: 20 changes are off by 23%, 24% and 26% of their mean size (mark 50%); the sign is right in 20, 20 and 20 of 20 (mark 80%). That passes. Scored again afterwards, with each polar cell's own permittivity: 20 changes are off by 24%, 26% and 26% of their mean size; the sign is right in 20, 19 and 20 of 20.", "Anatase's soft mode under strain, with no measurement on strained rutile, in r²SCAN+rVV10, PBEsol and the LDA: 3 changes are off by 113%, 121% and 62% of their mean size (mark 50%); the sign is right in 3, 3 and 3 of 3 (mark 100%). That misses.", "The permittivity in a field has no check against measurements for such oxides.", "Undoped oxides' soft modes at room temperature, in r²SCAN+rVV10, PBEsol and the LDA: 11 values are off by a mean 17%, 27% and 15%, or with signs −14%, −27% and −9% (mark 15%). That misses.", "Lattice constants from rutile to RuO₂, IrO₂ and SnO₂, in r²SCAN+rVV10, PBEsol and the LDA: 6 changes are off by 10%, 17% and 16% of their mean size (mark 20%); the sign is right in 6, 6 and 6 of 6 (mark 100%). That passes.", "Undoped oxides' lattice constants at room temperature, in r²SCAN+rVV10, PBEsol and the LDA: 12 values are off by a mean 0.2%, 0.3% and 1.2%, or with signs −0.2%, −0.3% and −1.2% (mark 0.5%). That passes.", "Undoped oxides' optical permittivity, which for the first method is PBEsol's on its structure, in r²SCAN+rVV10, PBEsol and the LDA: 7 values are off by a mean 15%, 16% and 15%, or with signs 15%, 16% and 15% (mark 10%). That misses.", "Undoped oxides' gaps, mostly optical ones, in HSE06, the dielectric-dependent hybrid, r²SCAN+rVV10, PBEsol and the LDA: 18 values are off by a mean 8%, 6%, 29%, 42% and 40%, or with signs −2.6%, 3.0%, −29%, −42% and −40% (mark 10%); 11 changes are off by 38%, 20%, 38%, 48% and 43% of their mean size (mark 50%); the sign is right in 10, 11, 10, 9 and 10 of 11 (mark 80%). That passes.", "A ferroelectric cell's permittivity is that of one frozen domain. So a dopant or strain that makes it more polar can lower it here, and yet raise it at room temperature, by bringing the Curie point nearer. No such permittivity has a check against measurements.", "A finer k-mesh moved a soft mode's force constant by up to 0.1 eV/Å² in rutile, anatase and SrTiO₃, which is about 3% of a permittivity of 100, and 30% of one of 1,000. Equivalent axes can differ by as much. Four cases were repeated whole on finer meshes, which moved their gaps by under 1%.", "In the first 63 repeats in Quantum ESPRESSO, with other potentials, PBEsol's 1/ε differed by a median 3%. Soft crystals differed more: KTaO₃'s permittivity was about 330 here and 2,500 there, and BaO's 109 and 75.", "The learned potential slightly favours polar forms. Of the first 135 cells that were searched again from another seed, two ended lower, by 1 and 4 meV per formula unit. "], "static_permittivity_normal_to_the_film": {"r²SCAN+rVV10": 14.0, "PBEsol": 14.7, "LDA": 14.1}, "static_permittivity_along_a_b_c": {"r²SCAN+rVV10": [22.3, 22.3, 14.0], "PBEsol": [23.6, 23.6, 14.7], "LDA": [22.3, 22.3, 14.1]}, "mean_static_permittivity": {"r²SCAN+rVV10": 19.5, "PBEsol": 20.6, "LDA": 19.5}, "optical_permittivity_along_a_b_c": {"PBEsol on the r²SCAN+rVV10 structure": [4.09, 4.09, 4.09], "PBEsol": [4.09, 4.09, 4.07], "LDA": [4.12, 4.12, 4.09]}, "normal to the film": {"static_permittivity's_numerical_range": {"r²SCAN+rVV10": [13.9, 14.2], "PBEsol": [14.5, 14.9], "LDA": [14.0, 14.3]}, "permittivity_between_fields_of_±1_MV_per_cm": {"r²SCAN+rVV10": 14.2, "PBEsol": 14.7, "LDA": 14.1}, "polarisation_gained_in_each_field_uC_per_cm2": {"r²SCAN+rVV10": [1.17, 1.17], "PBEsol": [1.21, 1.21], "LDA": [1.16, 1.16]}, "energy_stored_in_each_field_J_per_cm3": {"r²SCAN+rVV10": [0.59, 0.59], "PBEsol": [0.61, 0.61], "LDA": [0.58, 0.58]}}, "soft_mode_along_a_b_c_per_cm": {"r²SCAN+rVV10": [135, 135, 164], "PBEsol": [131, 131, 156], "LDA": [137, 137, 163]}, "its_share_of_the_ions'_permittivity": {"r²SCAN+rVV10": [0.18, 0.18, 0.2], "PBEsol": [0.12, 0.12, 0.23], "LDA": [0.1, 0.1]}, "the_cell's_lowest_and_highest_optical_vibration_per_cm": {"PBEsol": [46, 816]}, "gap_eV": {"r²SCAN+rVV10": 4.36, "PBEsol": 3.72, "LDA": 3.65, "HSE06": 5.43, "dielectric-dependent hybrid": 6.12}, "dielectric-dependent_hybrid's_share_of_exact_exchange": 0.244, "space_group": {"r²SCAN+rVV10": "P4_2/ncm", "PBEsol": "P4_2/ncm", "LDA": "P4_2/ncm"}, "a_b_c_A": {"r²SCAN+rVV10": [4.103, 4.103, 12.545], "PBEsol": [4.111, 4.111, 12.45], "LDA": [4.077, 4.077, 12.314]}, "angles_deg": {"r²SCAN+rVV10": [90.0, 90.0, 90.0], "PBEsol": [90.0, 90.0, 90.0], "LDA": [90.0, 90.0, 90.0]}, "volume_per_formula_unit_A3": {"r²SCAN+rVV10": 105.59, "PBEsol": 105.2, "LDA": 102.35}, "mean_polar_shift_of_Hf_along_a_b_c_A": {"r²SCAN+rVV10": [0.0, 0.0, 0.0], "PBEsol": [0.0, 0.0, 0.0], "LDA": [0.0, 0.0, 0.0]}, "mean_angle_at_the_anions_that_join_octahedra_deg": {"r²SCAN+rVV10": 170.9, "PBEsol": 170.1, "LDA": 169.8}, "as_a_film": {"normal_along_a_b_c": [0.0, 0.0, 1.0], "mean_stress_in_the_plane_GPa": {"r²SCAN+rVV10": 0.0, "PBEsol": 0.0, "LDA": 0.0}, "energy_over_the_stress-free_cell_meV_per_formula_unit": {"r²SCAN+rVV10": 0.0, "PBEsol": 0.0, "LDA": 0.0}}, "what_explains_them_in_r²SCAN+rVV10": {"by_element": {"Sr": {"mean_bond_A": 2.627, "shortest_bond_A": 2.404, "coordination": 6.6, "largest_shift_A": 0.13, "mean_PBEsol_born_charge_along_a_b_c_e": [2.36, 2.36, 2.63]}, "Hf": {"mean_bond_A": 2.071, "shortest_bond_A": 2.051, "coordination": 6.0, "largest_shift_A": 0.0, "mean_PBEsol_born_charge_along_a_b_c_e": [5.66, 5.66, 4.93]}, "O": {"largest_shift_A": 0.38, "mean_PBEsol_born_charge_along_a_b_c_e": [-2.6, -2.6, -2.55]}}, "framework's_bonds": {"ideal": 24, "lost": 0, "new": 0}, "valence_edge": {"over_the_mean_potential_at_the_oxygen_cores_eV": 121.46, "elements'_shares": {"O": 0.93, "Sr": 0.05}}, "conduction_edge": {"over_the_mean_potential_at_the_oxygen_cores_eV": 125.83, "elements'_shares": {"Hf": 0.81, "Sr": 0.15}}}, "changes": {"from": "Ruddlesden–Popper Sr₂HfO₄, stress-free", "1000 over the mean static permittivity": {"r²SCAN+rVV10": 0.0, "PBEsol": 0.0, "LDA": 0.0, "methods_agree_on_the_sign": "too close to tell"}, "the gap, in eV": {"r²SCAN+rVV10": 0.0, "PBEsol": 0.0, "LDA": 0.0, "HSE06": 0.0, "dielectric-dependent hybrid": 0.0, "methods_agree_on_the_sign": "too close to tell"}}, "r²SCAN+rVV10_structure": {"cell_A": [[4.103, 4.103, 0.0], [4.103, -4.103, 0.0], [0.0, 0.0, -12.545]], "fractional_positions": {"Sr": "0.9867 0.5133 0.1482; 0.0133 0.4867 0.8518; 0.5133 0.9867 0.1482; 0.4867 0.0133 0.8518; 0.9867 0.9867 0.6482; 0.0133 0.0133 0.3518; 0.5133 0.5133 0.6482; 0.4867 0.4867 0.3518", "Hf": "0.0000 0.5000 0.5000; 0.5000 0.0000 0.5000; 0.0000 0.0000 0.0000; 0.5000 0.5000 0.0000", "O": "0.9561 0.5439 0.6638; 0.0439 0.4561 0.3362; 0.2500 0.2500 0.5262; 0.9561 0.9561 0.1638; 0.0439 0.0439 0.8362; 0.5439 0.9561 0.6638; 0.4561 0.0439 0.3362; 0.2500 0.2500 0.0262; 0.2500 0.7500 0.5000; 0.2500 0.7500 0.0000; 0.7500 0.2500 0.5000; 0.7500 0.7500 0.4738; 0.5439 0.5439 0.1638; 0.4561 0.4561 0.8362; 0.7500 0.7500 0.9738; 0.7500 0.2500 0.0000"}}, "run_times": ["a search with the learned potential PET-MAD, 2 runs (28 atoms): 128 to 133 s each on 16 vCPUs (AMD EPYC).", "PBEsol relaxation in VASP, 5 runs (28 atoms): 209 to 367 s each on 16 vCPUs (AMD EPYC).", "PBEsol forces on displaced atoms in VASP, 4 runs (28 atoms): 718 to 974 s each on 16 vCPUs (AMD EPYC).", "r²SCAN+rVV10 relaxation in VASP, 2 runs (28 atoms): 756 to 1,025 s each on 16 vCPUs (AMD EPYC, Intel Xeon).", "PBEsol permittivity and Born charges by perturbation theory in VASP, 3 runs (28 atoms): 1,004 to 1,141 s each on 16 vCPUs (AMD EPYC, Intel Xeon).", "r²SCAN+rVV10 forces on displaced atoms in VASP, 4 runs (28 atoms): 646 to 1,061 s each on 16 vCPUs (AMD EPYC).", "r²SCAN+rVV10 relaxation under constant forces in VASP (28 atoms): 1,015 s on 16 vCPUs (AMD EPYC).", "r²SCAN+rVV10 levels on a fine mesh in VASP (28 atoms): 356 s on 16 vCPUs (AMD EPYC).", "PBEsol relaxation under constant forces in VASP (28 atoms): 226 s on 16 vCPUs (AMD EPYC).", "PBEsol levels on a fine mesh in VASP, 3 runs (28 atoms): 176 to 333 s each on 16 vCPUs (AMD EPYC, Intel Xeon).", "LDA relaxation in VASP, 2 runs (28 atoms): 359 to 620 s each on 16 vCPUs (AMD EPYC).", "LDA forces on displaced atoms in VASP, 2 runs (28 atoms): 404 to 567 s each on 16 vCPUs (AMD EPYC).", "LDA permittivity and Born charges by perturbation theory in VASP (28 atoms): 840 s on 16 vCPUs (AMD EPYC).", "LDA relaxation under constant forces in VASP (28 atoms): 229 s on 16 vCPUs (AMD EPYC).", "LDA levels on a fine mesh in VASP (28 atoms): 248 s on 16 vCPUs (AMD EPYC).", "HSE06 single point in VASP, 2 runs (28 atoms): 1,532 to 2,047 s each on 32 vCPUs (AMD EPYC).", "dielectric-dependent hybrid single point in VASP (28 atoms): 1,750 s on 32 vCPUs (AMD EPYC)."]}